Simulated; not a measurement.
{"formula": "Pd5BiSb", "space_group": "P4/mmm", "property": "electric field gradients and quadrupole couplings", "method": {"name": "r²SCAN", "program": "dft", "known_error": "In our tests on 74 crystals, 83 quadrupole couplings of various elements lay typically 10% from the measured ones, and within 25% four times in five, though small ones can be far off."}, "notes": ["Spin–orbit coupling is left out, which can move the gradients at and beside Bi and Sb. In our tests it moved some heavy elements' by next to nothing, and Bi's in Bi₂Se₃ by over half."], "caution": "Some of these results are doubtful; see the notes after them.", "structure": {"cell": {"a": 4.16, "c": 7.331}, "sites": [["Pd", "1a", 0, 0, 0], ["Pd", "4i", 0, 0.5, 0.2789], ["Bi", "1c", 0.5, 0.5, 0], ["Sb", "1b", 0, 0, 0.5]], "relaxed_in": "r²SCAN", "starting_structure": "a calculated one from the Alexandria database"}, "values": {"sites": null}, "ground_state": {"method": "r²SCAN", "program": "dft", "energy_above_hull_meV_per_atom": 46, "magnetic_order": "none"}, "notes_on_the_results": {"notes": ["The gradients are for atoms at rest. Vzz is the tensor's principal value of largest size, in 10²¹ V/m², and η its asymmetry. C_Q is the size of eQVzz/h, for ²⁰⁹Bi, which has spin 9/2 and Q = −422 mb (arXiv:2503.19488). A site's number counts its element's sites in the structure's order. None is given as a value, since a gradient at Bi didn't settle.", "The gradient at Bi didn't settle, since its Vzz of about +1.47 changes by 0.47 on a coarser mesh of k-points.", "Vzz at other sites: Pd1 −4.54, Pd2 −2.36 (with η = 0.92, so of unsure sign), Sb +1.81.", "At another element's site that isn't called unsure, a coarser mesh of k-points may change the gradient by up to a quarter, or by 0.04 × 10²¹ V/m² where it is small."]}, "run_times": {"this_property": ["r²SCAN single point with electric field gradients (7 atoms, 3,150 k-points, 800 eV cutoff): 27 s on 16 vCPUs (AMD EPYC).", "r²SCAN single point with electric field gradients (7 atoms, 1,452 k-points, 800 eV cutoff): 52 s on 4 vCPUs (AMD EPYC).", "Together these used 11 vCPU-minutes."]}}